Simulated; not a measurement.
{"material": "amorphous TiO₂ on SiGe₃", "family": "amorphous insulators on silicon, germanium and other cubic channels", "design": {"channel": "SiGe3", "host": "Ti", "guest": null, "share": 0.3, "nitrogen": 0}, "what": "one periodic stack of amorphous TiO₂ and SiGe₃(001), with two interfaces", "formula": "Ti41Ge64O98Si24", "method": "A stack is periodic, with two abrupt interfaces on SiGe₃(001), and has no native oxide, interlayer, hydrogen or fixed charge. The insulator has just enough extra anions to take the electrons of the faces' cut bonds. The channel is an unstrained, ordered cell of eight atoms, and not a random alloy. The insulator was melted and quenched between the faces by the learned potential PET-MAD, with every mass set to 25 u, under restraints that keep the channel whole, its back bonds free of anions, the anions apart and the film unpolarised. Then r²SCAN relaxed it for up to about eight steps at one k-point, with the channel's inner planes held, and lined up the two sides by the potentials at their atoms. The insulator's edges are medians over 6 cells of the glass alone, which PET-MAD quenched and r²SCAN relaxed. They are from PBE0 with 1/ε∞ of exact exchange, in one snapshot of PET-MAD's zero-point and 300 K vibrations. The channel's edges are HSE06's at r²SCAN's lattice, with the valence edge raised as spin–orbit coupling raises r²SCAN's. The code is our DFT code, but for the channel's lattice and spin–orbit shift and the glass's ε∞, which are VASP's.", "check_against_measurements": {"summary": "This method failed its check, against internal photoemission from one group on 12 channels and photoemission from seven groups on silicon. Between channels, a change in the insulator's conduction edge over the channel's valence edge was 0.68 eV off (root mean square), where 0.5 was allowed and predicting no change gives 0.70. A change of insulator was 0.69 eV off for electrons, against 0.64, and 0.87 for holes, against 0.92. Without silica, both were about twice as far off as predicting no change. Against internal photoemission, the conduction edges of insulators other than silica lay 0.5 eV too low on silicon, on average, and 0.5 eV too high on germanium. Barriers for holes were 0.7 eV too high on average, and Al₂O₃'s and HfO₂'s on silicon 0.9 to 2.3 eV too high. Nine of the alloy channels weren't compared, SiGe among them. The channel's gap, which the barrier for electrons subtracts, is unchecked, as are the density, the permittivity and the bonds.", "properties": {}}, "caveats": ["The potential feels no long-range field, and it sets where the ions near the interface end up, and so the interface's dipole. Melting eight pairs again in r²SCAN moved their mean barriers by up to 0.7 eV, and the standard errors leave that out.", "A stack has a gap if r²SCAN gives it over 0.3 eV at its one k-point. The others are averaged in, and the mean is unsound if they are the majority.", "By our own rule, a cell is partly crystallised if its cations' strongest Bragg peak is over half a perfect crystal's. Glassy ones have 0.15 to 0.4 of it, and some lie between.", "The hybrid's gaps of these glasses can miss those of real films by about 2 eV either way. Silica's is 9.9 eV against a measured 8.9 (Afanas'ev and Stesmans, 2000)."], "this_stack": {"electron_barrier_ev": 0.884, "hole_barrier_ev": 2.959, "r2scan_gap_at_one_k_point_ev": 1.118}, "mean_of_all_stacks": {"electron_barrier_ev": 0.695, "hole_barrier_ev": 3.148, "percent_with_a_gap": 100.0}, "partly_crystallised": false, "strongest_bragg_peak_of_the_cations": 0.213, "mean_atom_of_the_channel_faces": {"bonds_to_insulator_anions": 2.0, "bonds_to_insulator_cations": 0.0, "bonds_along_the_face": 0.0, "share_with_under_four_bonds": 0.0}, "largest_force_left_ev_angstrom": 0.098, "quench_ps": 14.7, "structure_from_learned_potential": {"lattice_angstrom": [[11.229, 0.0, 0.0], [0.0, 11.229, 0.0], [0.0, 0.0, 30.326]], "sites_fractional": [["Ge", 0.9819, 0.9866, 0.4647], ["Ge", 0.2544, 0.2663, 0.4544], ["Ge", 0.9783, 0.4679, 0.4607], ["Ge", 0.2781, 0.7746, 0.471], ["Ge", 0.5007, 0.9889, 0.4617], ["Ge", 0.762, 0.2763, 0.4483], ["Ge", 0.4706, 0.4734, 0.462], ["Ge", 0.773, 0.7726, 0.4602], ["Ge", 0.3787, 0.1245, 0.4161], ["Ge", 0.3658, 0.624, 0.4193], ["Ge", 0.8776, 0.1216, 0.4136], ["Ge", 0.8802, 0.6249, 0.4172], ["Si", 0.1217, 0.3796, 0.4108], ["Si", 0.1305, 0.8779, 0.4219], ["Si", 0.6204, 0.3916, 0.4106], ["Si", 0.6335, 0.8793, 0.4143], ["Si", 0.2494, 0.9988, 0.3727], ["Si", 0.248, 0.5035, 0.3701], ["Si", 0.7512, 0.0004, 0.3693], ["Si", 0.7519, 0.5088, 0.3695], ["Ge", 0.0019, 0.249, 0.3686], ["Ge", 0.0083, 0.7533, 0.373], ["Ge", 0.5021, 0.2519, 0.3699], ["Ge", 0.5006, 0.7493, 0.3728], ["Ge", 0.1264, 0.1236, 0.324], ["Ge", 0.3736, 0.3764, 0.324], ["Ge", 0.1264, 0.6236, 0.324], ["Ge", 0.3736, 0.8764, 0.324], ["Ge", 0.6264, 0.1236, 0.324], ["Ge", 0.8736, 0.3764, 0.324], ["Ge", 0.6264, 0.6236, 0.324], ["Ge", 0.8736, 0.8764, 0.324], ["Ge", 0.0014, 0.9986, 0.2767], ["Ge", 0.2486, 0.2514, 0.2767], ["Ge", 0.0014, 0.4986, 0.2767], ["Ge", 0.2486, 0.7514, 0.2767], ["Ge", 0.5014, 0.9986, 0.2767], ["Ge", 0.7486, 0.2514, 0.2767], ["Ge", 0.5014, 0.4986, 0.2767], ["Ge", 0.7486, 0.7514, 0.2767], ["Ge", 0.3736, 0.1236, 0.2304], ["Ge", 0.3736, 0.6236, 0.2304], ["Ge", 0.8736, 0.1236, 0.2304], ["Ge", 0.8736, 0.6236, 0.2304], ["Si", 0.1264, 0.3764, 0.2304], ["Si", 0.1264, 0.8764, 0.2304], ["Si", 0.6264, 0.3764, 0.2304], ["Si", 0.6264, 0.8764, 0.2304], ["Si", 0.2486, 0.9986, 0.1851], ["Si", 0.2486, 0.4986, 0.1851], ["Si", 0.7486, 0.9986, 0.1851], ["Si", 0.7486, 0.4986, 0.1851], ["Ge", 0.0014, 0.2514, 0.1851], ["Ge", 0.0014, 0.7514, 0.1851], ["Ge", 0.5014, 0.2514, 0.1851], ["Ge", 0.5014, 0.7514, 0.1851], ["Ge", 0.1264, 0.1236, 0.1389], ["Ge", 0.3736, 0.3764, 0.1389], ["Ge", 0.1264, 0.6236, 0.1389], ["Ge", 0.3736, 0.8764, 0.1389], ["Ge", 0.6264, 0.1236, 0.1389], ["Ge", 0.8736, 0.3764, 0.1389], ["Ge", 0.6264, 0.6236, 0.1389], ["Ge", 0.8736, 0.8764, 0.1389], ["Ge", 0.0069, 0.9991, 0.0919], ["Ge", 0.2469, 0.2489, 0.0907], ["Ge", 0.0073, 0.4984, 0.0916], ["Ge", 0.2514, 0.7473, 0.0905], ["Ge", 0.4987, 0.0027, 0.0901], ["Ge", 0.7481, 0.25, 0.0905], ["Ge", 0.5027, 0.5024, 0.0896], ["Ge", 0.7535, 0.7437, 0.0915], ["Ge", 0.3622, 0.1211, 0.0415], ["Ge", 0.3723, 0.6225, 0.0413], ["Ge", 0.88, 0.1228, 0.0467], ["Ge", 0.8848, 0.62, 0.0442], ["Si", 0.133, 0.3808, 0.0446], ["Si", 0.1355, 0.8798, 0.046], ["Si", 0.6313, 0.381, 0.0437], ["Si", 0.6307, 0.8739, 0.0494], ["Si", 0.2726, 0.9641, 0.9939], ["Si", 0.2604, 0.4868, 0.9946], ["Si", 0.7728, 0.9756, 0.0075], ["Si", 0.7898, 0.4698, 0.0007], ["Ge", 0.9952, 0.2633, 0.0009], ["Ge", 0.9911, 0.7793, 0.0001], ["Ge", 0.4673, 0.2833, 0.0036], ["Ge", 0.4945, 0.7695, 0.0002], ["O", 0.6639, 0.5677, 0.8786], ["Ti", 0.8363, 0.254, 0.5974], ["O", 0.983, 0.2903, 0.5676], ["O", 0.6024, 0.0175, 0.6386], ["O", 0.0709, 0.6844, 0.6629], ["O", 0.545, 0.013, 0.5173], ["Ti", 0.1017, 0.1716, 0.5468], ["Ti", 0.0413, 0.6383, 0.7279], ["O", 0.6957, 0.994, 0.8884], ["O", 0.1879, 0.5485, 0.9546], ["O", 0.3239, 0.685, 0.7902], ["O", 0.0168, 0.1722, 0.6783], ["O", 0.1713, 0.5815, 0.5851], ["O", 0.0108, 0.0281, 0.5202], ["Ti", 0.8931, 0.0593, 0.7825], ["O", 0.3861, 0.3277, 0.8668], ["Ti", 0.3438, 0.2587, 0.5821], ["O", 0.8996, 0.9059, 0.8091], ["O", 0.8086, 0.1434, 0.6478], ["O", 0.2012, 0.9826, 0.9474], ["O", 0.9433, 0.5644, 0.5923], ["Ti", 0.5941, 0.386, 0.7171], ["Ti", 0.032, 0.3508, 0.6771], ["O", 0.1625, 0.2403, 0.8547], ["O", 0.2962, 0.5608, 0.8712], ["O", 0.5052, 0.0965, 0.8806], ["O", 0.5173, 0.5724, 0.8176], ["O", 0.6202, 0.3244, 0.8323], ["O", 0.2478, 0.0428, 0.7567], ["O", 0.6736, 0.4607, 0.7603], ["O", 0.1981, 0.3361, 0.5521], ["O", 0.747, 0.5544, 0.9617], ["O", 0.3587, 0.4034, 0.613], ["O", 0.9706, 0.9775, 0.8973], ["Ti", 0.1631, 0.8275, 0.674], ["O", 0.8005, 0.7787, 0.9041], ["Ti", 0.1557, 0.1085, 0.7087], ["O", 0.037, 0.5974, 0.7872], ["O", 0.4418, 0.3497, 0.7345], ["O", 0.5138, 0.2113, 0.9561], ["Ti", 0.2651, 0.5142, 0.6329], ["O", 0.7365, 0.1548, 0.5647], ["Ti", 0.3483, 0.7832, 0.5846], ["O", 0.871, 0.8822, 0.9888], ["Ti", 0.242, 0.4016, 0.8497], ["O", 0.0686, 0.9585, 0.6904], ["O", 0.2289, 0.1285, 0.5761], ["O", 0.0465, 0.1214, 0.7781], ["Ti", 0.1894, 0.1143, 0.813], ["O", 0.2074, 0.7697, 0.8821], ["O", 0.16, 0.0154, 0.8576], ["O", 0.9113, 0.7452, 0.7326], ["O", 0.8085, 0.9284, 0.6715], ["O", 0.0478, 0.5008, 0.5106], ["Ti", 0.6601, 0.4962, 0.82], ["O", 0.589, 0.4846, 0.6691], ["O", 0.2472, 0.4197, 0.7922], ["Ti", 0.4808, 0.2221, 0.8416], ["Ti", 0.623, 0.1267, 0.9265], ["Ti", 0.5356, 0.6324, 0.655], ["O", 0.719, 0.6918, 0.5053], ["O", 0.2751, 0.515, 0.6942], ["Ti", 0.921, 0.9119, 0.5633], ["O", 0.4688, 0.8212, 0.8551], ["O", 0.652, 0.2088, 0.4814], ["Ti", 0.6133, 0.8838, 0.6026], ["Ti", 0.9407, 0.0248, 0.6527], ["O", 0.6935, 0.782, 0.7386], ["Ti", 0.8259, 0.9073, 0.8723], ["Ti", 0.6091, 0.6367, 0.5435], ["Ti", 0.4205, 0.0391, 0.6519], ["O", 0.2, 0.8072, 0.6112], ["O", 0.9704, 0.0629, 0.5954], ["O", 0.1775, 0.7404, 0.7292], ["Ti", 0.1213, 0.8878, 0.9069], ["O", 0.3858, 0.8792, 0.9836], ["Ti", 0.0474, 0.7064, 0.5982], ["O", 0.0234, 0.4786, 0.7131], ["Ti", 0.0577, 0.1494, 0.8967], ["Ti", 0.7868, 0.2745, 0.8555], ["Ti", 0.9561, 0.5516, 0.835], ["Ti", 0.1456, 0.6177, 0.8992], ["Ti", 0.6007, 0.1608, 0.5341], ["O", 0.1247, 0.405, 0.633], ["O", 0.1548, 0.1848, 0.4884], ["O", 0.4712, 0.6685, 0.7074], ["O", 0.886, 0.3721, 0.649], ["O", 0.695, 0.046, 0.9721], ["O", 0.3576, 0.1652, 0.8053], ["O", 0.9928, 0.6592, 0.8763], ["O", 0.5269, 0.7679, 0.563], ["O", 0.3628, 0.3907, 0.9809], ["O", 0.3212, 0.8553, 0.6847], ["O", 0.8058, 0.6243, 0.6654], ["O", 0.7555, 0.8926, 0.5742], ["O", 0.2889, 0.7649, 0.529], ["Ti", 0.7825, 0.773, 0.6887], ["O", 0.4652, 0.2493, 0.5446], ["O", 0.6646, 0.5887, 0.5959], ["O", 0.9654, 0.8531, 0.6193], ["O", 0.7541, 0.3815, 0.5845], ["O", 0.8834, 0.3699, 0.9834], ["O", 0.4241, 0.9201, 0.6052], ["O", 0.5511, 0.0549, 0.8011], ["O", 0.5597, 0.726, 0.95], ["O", 0.0939, 0.4719, 0.8672], ["O", 0.9368, 0.2271, 0.8803], ["O", 0.3913, 0.6446, 0.6214], ["Ti", 0.7979, 0.7732, 0.784], ["O", 0.8032, 0.6293, 0.8094], ["O", 0.865, 0.8866, 0.4842], ["Ti", 0.6915, 0.6626, 0.922], ["O", 0.6974, 0.8507, 0.8269], ["O", 0.6285, 0.7756, 0.6488], ["Ti", 0.5705, 0.9442, 0.8461], ["O", 0.0635, 0.7722, 0.9474], ["O", 0.4013, 0.8678, 0.4614], ["O", 0.4284, 0.8797, 0.7642], ["O", 0.7997, 0.0633, 0.7355], ["O", 0.0665, 0.2013, 0.9538], ["O", 0.2632, 0.0792, 0.669], ["Ti", 0.6969, 0.0929, 0.687], ["Ti", 0.4235, 0.0386, 0.7614], ["Ti", 0.2886, 0.3948, 0.7342], ["O", 0.3563, 0.3721, 0.4771], ["O", 0.6568, 0.2435, 0.7014], ["O", 0.7162, 0.2442, 0.9086], ["O", 0.4283, 0.1768, 0.6252], ["O", 0.1842, 0.2812, 0.7152], ["O", 0.8045, 0.1453, 0.8194], ["Ti", 0.0808, 0.4412, 0.5654], ["O", 0.8367, 0.4229, 0.8391], ["O", 0.8661, 0.3647, 0.478], ["Ti", 0.3561, 0.7581, 0.7353], ["Ti", 0.4003, 0.6705, 0.8394], ["Ti", 0.8101, 0.5124, 0.6207], ["O", 0.0047, 0.7781, 0.5462], ["O", 0.5196, 0.5288, 0.5131], ["O", 0.4941, 0.065, 0.7085]]}, "structure_after_r2scan": {"lattice_angstrom": [[11.229, 0.0, 0.0], [0.0, 11.229, 0.0], [0.0, 0.0, 30.326]], "sites_fractional": [["Ge", 0.9773, 0.979, 0.4651], ["Ge", 0.2518, 0.2616, 0.4553], ["Ge", 0.9828, 0.4681, 0.4592], ["Ge", 0.2813, 0.7727, 0.4706], ["Ge", 0.4986, 0.9836, 0.4579], ["Ge", 0.7608, 0.278, 0.4507], ["Ge", 0.4699, 0.4658, 0.4619], ["Ge", 0.769, 0.7716, 0.4566], ["Ge", 0.3772, 0.1238, 0.4161], ["Ge", 0.3688, 0.6218, 0.4201], ["Ge", 0.8725, 0.1193, 0.4164], ["Ge", 0.8809, 0.6238, 0.4167], ["Si", 0.1233, 0.3756, 0.4107], ["Si", 0.1302, 0.8757, 0.4229], ["Si", 0.6199, 0.3865, 0.4107], ["Si", 0.6302, 0.8759, 0.4115], ["Si", 0.2484, 0.9979, 0.3724], ["Si", 0.2483, 0.5027, 0.37], ["Si", 0.75, 0.0002, 0.3686], ["Si", 0.7505, 0.5066, 0.3694], ["Ge", 0.9985, 0.2463, 0.3693], ["Ge", 0.0086, 0.7531, 0.3723], ["Ge", 0.501, 0.2502, 0.3691], ["Ge", 0.4982, 0.7464, 0.3712], ["Ge", 0.1264, 0.1236, 0.324], ["Ge", 0.3736, 0.3764, 0.324], ["Ge", 0.1264, 0.6236, 0.324], ["Ge", 0.3736, 0.8764, 0.324], ["Ge", 0.6264, 0.1236, 0.324], ["Ge", 0.8736, 0.3764, 0.324], ["Ge", 0.6264, 0.6236, 0.324], ["Ge", 0.8736, 0.8764, 0.324], ["Ge", 0.0014, 0.9986, 0.2767], ["Ge", 0.2486, 0.2514, 0.2767], ["Ge", 0.0014, 0.4986, 0.2767], ["Ge", 0.2486, 0.7514, 0.2767], ["Ge", 0.5014, 0.9986, 0.2767], ["Ge", 0.7486, 0.2514, 0.2767], ["Ge", 0.5014, 0.4986, 0.2767], ["Ge", 0.7486, 0.7514, 0.2767], ["Ge", 0.3736, 0.1236, 0.2304], ["Ge", 0.3736, 0.6236, 0.2304], ["Ge", 0.8736, 0.1236, 0.2304], ["Ge", 0.8736, 0.6236, 0.2304], ["Si", 0.1264, 0.3764, 0.2304], ["Si", 0.1264, 0.8764, 0.2304], ["Si", 0.6264, 0.3764, 0.2304], ["Si", 0.6264, 0.8764, 0.2304], ["Si", 0.2486, 0.9986, 0.1851], ["Si", 0.2486, 0.4986, 0.1851], ["Si", 0.7486, 0.9986, 0.1851], ["Si", 0.7486, 0.4986, 0.1851], ["Ge", 0.0014, 0.2514, 0.1851], ["Ge", 0.0014, 0.7514, 0.1851], ["Ge", 0.5014, 0.2514, 0.1851], ["Ge", 0.5014, 0.7514, 0.1851], ["Ge", 0.1264, 0.1236, 0.1389], ["Ge", 0.3736, 0.3764, 0.1389], ["Ge", 0.1264, 0.6236, 0.1389], ["Ge", 0.3736, 0.8764, 0.1389], ["Ge", 0.6264, 0.1236, 0.1389], ["Ge", 0.8736, 0.3764, 0.1389], ["Ge", 0.6264, 0.6236, 0.1389], ["Ge", 0.8736, 0.8764, 0.1389], ["Ge", 0.0033, 0.0019, 0.0924], ["Ge", 0.2455, 0.2487, 0.0911], ["Ge", 0.006, 0.4984, 0.0923], ["Ge", 0.2497, 0.748, 0.0916], ["Ge", 0.497, 0.0028, 0.0906], ["Ge", 0.7463, 0.2507, 0.0912], ["Ge", 0.5003, 0.5034, 0.0906], ["Ge", 0.751, 0.7454, 0.0922], ["Ge", 0.3599, 0.12, 0.0415], ["Ge", 0.367, 0.6209, 0.0422], ["Ge", 0.8737, 0.1219, 0.0461], ["Ge", 0.8805, 0.6193, 0.0457], ["Si", 0.1273, 0.3772, 0.045], ["Si", 0.1297, 0.8783, 0.0476], ["Si", 0.6264, 0.3806, 0.0449], ["Si", 0.626, 0.8725, 0.0493], ["Si", 0.2653, 0.9625, 0.9964], ["Si", 0.2555, 0.4827, 0.9968], ["Si", 0.7678, 0.9726, 0.0076], ["Si", 0.7827, 0.4709, 0.0033], ["Ge", 0.9867, 0.2641, 0.001], ["Ge", 0.9855, 0.7768, 0.0027], ["Ge", 0.4648, 0.2828, 0.0049], ["Ge", 0.4865, 0.7683, 0.002], ["O", 0.645, 0.5509, 0.8826], ["Ti", 0.8267, 0.2251, 0.6017], ["O", 0.9708, 0.275, 0.5668], ["O", 0.5929, 0.9847, 0.6458], ["O", 0.0494, 0.6736, 0.6631], ["O", 0.5714, 0.0156, 0.5083], ["Ti", 0.0922, 0.1605, 0.5457], ["Ti", 0.0271, 0.621, 0.7285], ["O", 0.69, 0.9938, 0.8859], ["O", 0.181, 0.5436, 0.9567], ["O", 0.2969, 0.6995, 0.7977], ["O", 0.0086, 0.1532, 0.6799], ["O", 0.1663, 0.5607, 0.5866], ["O", 0.0058, 0.015, 0.5216], ["Ti", 0.8765, 0.0514, 0.7826], ["O", 0.3714, 0.3241, 0.8681], ["Ti", 0.3306, 0.233, 0.5814], ["O", 0.8816, 0.9023, 0.8118], ["O", 0.7935, 0.1191, 0.653], ["O", 0.1911, 0.9795, 0.95], ["O", 0.9463, 0.5389, 0.594], ["Ti", 0.5812, 0.3776, 0.72], ["Ti", 0.0262, 0.33, 0.6786], ["O", 0.1487, 0.2378, 0.8538], ["O", 0.2832, 0.556, 0.8735], ["O", 0.4972, 0.0966, 0.8821], ["O", 0.5008, 0.5824, 0.8201], ["O", 0.6042, 0.3237, 0.8338], ["O", 0.236, 0.0303, 0.7591], ["O", 0.6544, 0.4577, 0.7625], ["O", 0.1902, 0.3185, 0.5532], ["O", 0.7385, 0.5573, 0.9645], ["O", 0.3573, 0.3762, 0.6127], ["O", 0.9612, 0.9637, 0.8996], ["Ti", 0.1514, 0.8098, 0.6735], ["O", 0.782, 0.7699, 0.905], ["Ti", 0.1467, 0.0915, 0.7096], ["O", 0.02, 0.5842, 0.7885], ["O", 0.4322, 0.3332, 0.739], ["O", 0.5139, 0.214, 0.9568], ["Ti", 0.2596, 0.4841, 0.6321], ["O", 0.7137, 0.1317, 0.573], ["Ti", 0.3448, 0.7599, 0.5836], ["O", 0.8666, 0.8787, 0.9895], ["Ti", 0.23, 0.3987, 0.8506], ["O", 0.0617, 0.9413, 0.6914], ["O", 0.2115, 0.1095, 0.5783], ["O", 0.0312, 0.1087, 0.7784], ["Ti", 0.175, 0.1092, 0.8134], ["O", 0.2022, 0.7641, 0.8852], ["O", 0.1471, 0.0136, 0.8593], ["O", 0.8959, 0.7268, 0.7363], ["O", 0.8108, 0.8869, 0.6704], ["O", 0.0483, 0.4909, 0.5112], ["Ti", 0.6401, 0.5009, 0.8227], ["O", 0.5658, 0.4783, 0.6719], ["O", 0.2384, 0.4215, 0.7931], ["Ti", 0.468, 0.2193, 0.8427], ["Ti", 0.6181, 0.1256, 0.9268], ["Ti", 0.5018, 0.6232, 0.6659], ["O", 0.7001, 0.6949, 0.4996], ["O", 0.2743, 0.4903, 0.693], ["Ti", 0.9121, 0.8983, 0.5636], ["O", 0.4527, 0.8253, 0.8594], ["O", 0.6622, 0.2462, 0.494], ["Ti", 0.6079, 0.8569, 0.607], ["Ti", 0.9282, 0.0009, 0.6538], ["O", 0.6775, 0.7607, 0.7402], ["Ti", 0.8168, 0.8988, 0.8741], ["Ti", 0.6124, 0.6247, 0.5409], ["Ti", 0.413, 0.0184, 0.6527], ["O", 0.1965, 0.7826, 0.6122], ["O", 0.9419, 0.0557, 0.5968], ["O", 0.1644, 0.721, 0.7286], ["Ti", 0.113, 0.8819, 0.9098], ["O", 0.3782, 0.8781, 0.9852], ["Ti", 0.0462, 0.6861, 0.598], ["O", 0.0222, 0.4624, 0.7142], ["Ti", 0.0455, 0.143, 0.8958], ["Ti", 0.7709, 0.271, 0.853], ["Ti", 0.9458, 0.5448, 0.838], ["Ti", 0.1354, 0.6137, 0.9019], ["Ti", 0.5946, 0.1577, 0.5351], ["O", 0.1206, 0.3794, 0.6339], ["O", 0.1507, 0.176, 0.4885], ["O", 0.4445, 0.6557, 0.7193], ["O", 0.8848, 0.3462, 0.6509], ["O", 0.6924, 0.0397, 0.9703], ["O", 0.3426, 0.1613, 0.8063], ["O", 0.9848, 0.6589, 0.8771], ["O", 0.5219, 0.7444, 0.5669], ["O", 0.3588, 0.3884, 0.9822], ["O", 0.3088, 0.8453, 0.6876], ["O", 0.8013, 0.592, 0.6684], ["O", 0.7492, 0.8707, 0.5781], ["O", 0.2829, 0.7373, 0.5285], ["Ti", 0.7729, 0.7411, 0.6912], ["O", 0.4389, 0.217, 0.54], ["O", 0.6999, 0.5785, 0.5863], ["O", 0.976, 0.8518, 0.6173], ["O", 0.7394, 0.3535, 0.5921], ["O", 0.8752, 0.3719, 0.9848], ["O", 0.417, 0.8965, 0.607], ["O", 0.5384, 0.0569, 0.8025], ["O", 0.5429, 0.72, 0.9504], ["O", 0.0811, 0.4677, 0.8698], ["O", 0.9209, 0.2019, 0.874], ["O", 0.3778, 0.6259, 0.6244], ["Ti", 0.779, 0.7637, 0.7858], ["O", 0.7829, 0.6221, 0.8135], ["O", 0.8603, 0.8795, 0.4847], ["Ti", 0.6742, 0.6548, 0.9239], ["O", 0.6781, 0.8426, 0.8273], ["O", 0.6148, 0.741, 0.652], ["Ti", 0.5588, 0.9426, 0.8465], ["O", 0.0573, 0.765, 0.9494], ["O", 0.3941, 0.8794, 0.4761], ["O", 0.4212, 0.8791, 0.767], ["O", 0.7826, 0.0323, 0.735], ["O", 0.049, 0.2042, 0.9515], ["O", 0.2587, 0.0692, 0.6709], ["Ti", 0.6758, 0.0827, 0.6921], ["Ti", 0.4117, 0.0375, 0.7627], ["Ti", 0.2788, 0.3795, 0.7363], ["O", 0.3503, 0.3715, 0.4777], ["O", 0.6511, 0.2372, 0.7059], ["O", 0.7132, 0.2411, 0.9082], ["O", 0.4274, 0.1476, 0.6219], ["O", 0.1758, 0.2626, 0.7197], ["O", 0.7827, 0.1519, 0.8112], ["Ti", 0.0689, 0.4233, 0.5647], ["O", 0.8275, 0.4173, 0.8414], ["O", 0.8701, 0.3677, 0.4762], ["Ti", 0.3355, 0.7595, 0.7413], ["Ti", 0.3812, 0.6768, 0.8444], ["Ti", 0.8072, 0.4913, 0.6202], ["O", 0.9889, 0.7564, 0.548], ["O", 0.5226, 0.5117, 0.514], ["O", 0.4858, 0.062, 0.71]]}, "definitions": "The barrier for holes is the channel's valence edge less the insulator's, and that for electrons is the insulator's conduction edge less the channel's. By our own rule, the glass's valence edge passes over one filled level for every 20 anions, which in oxides usually puts it 0.2 to 0.7 eV under the highest, and with nitrogen can put it further. Its conduction edge passes over up to as many empty levels that are spread over fewer than ten atoms.", "run_times": ["r²SCAN and HSE06 on the channel's crystal in our DFT code (8 atoms): 227 s on 16 vCPUs (AMD EPYC).", "melt, quench and vibrations of the glass with PET-MAD, 6 runs (105 atoms): 1,273 to 3,228 s each on 4 vCPUs (AMD EPYC, Intel Xeon).", "r²SCAN relaxation of the glass in our DFT code, 6 runs (105 atoms): 143 to 1,404 s each on 16 vCPUs (AMD EPYC, Intel Xeon).", "levels of the glass in our DFT code, once with HSE06 and twice with dielectric-dependent PBE0, 6 runs (105 atoms): 282 to 732 s each on 16 vCPUs (AMD EPYC).", "melt and quench of the insulator on the channel with PET-MAD, 10 runs (227 atoms): 776 to 1,218 s each on 16 vCPUs (AMD EPYC, Intel Xeon).", "r²SCAN relaxation of the stack in our DFT code, 10 runs (227 atoms): 209 to 519 s each on 16 vCPUs (AMD EPYC, Intel Xeon)."]}